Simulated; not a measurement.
{"formula": "EuMgAg5", "space_group": "I-4m2", "property": "electric field gradients and quadrupole couplings", "method": {"name": "r²SCAN", "program": "dft", "known_error": "In our tests on 74 crystals, none a known magnet or with a U, 83 quadrupole couplings lay typically 10% from the measured ones, but small ones can be far off, and in four salts with nearly degenerate d orbitals Fe's Mössbauer splittings were mostly 1.6 to 3 times too large."}, "notes": ["The gradients are for atoms at rest. Vzz is the tensor's principal value of largest size. A coupling is the size of eQVzz/h, for the isotope's tabulated quadrupole moment Q (Stone, IAEA, INDC(NDS)-0833, 2021). A site's number counts its element's sites in the structure's order.", "Spin–orbit coupling is left out, which can move the gradients at and beside Eu. In our tests it moved some heavy elements' by next to nothing, and Bi's in Bi₂Se₃ by over half.", "We haven't compared a gradient at Eu with measurement, so the known error doesn't cover it.", "The gradients are those of the magnetic state, whose order, uneven filling of the orbitals or slight distortion can give a site a gradient or an asymmetry that the structure's symmetry forbids. Where it makes a site's atoms differ, the largest is given. An NQR line leaves out the hyperfine field of that order, which would split it.", "The remaining notes are on the crystal's structure and ground state.", "r²SCAN puts Eu's filled 4f levels too high, which narrows the gap of a compound of divalent Eu or closes it, and its volume can be 5% too small.", "r²SCAN can choose the wrong magnetic order in a metal."], "caution": "Some of these results are doubtful; see the notes after them.", "values": {"sites": {"Eu": {"Vzz_1e21_V_per_m2": -1.88, "asymmetry": 0.0, "isotope": "151Eu", "quadrupole_coupling_size_MHz": 41.1, "highest_NQR_line_MHz": 12.3}, "Mg": {"Vzz_1e21_V_per_m2": -0.36, "asymmetry": 0.0, "Vzz_axis": "along c (towards a neighbouring Ag)", "isotope": "25Mg", "quadrupole_coupling_size_MHz": 1.74, "highest_NQR_line_MHz": 0.523}, "Ag1": {"Vzz_1e21_V_per_m2": 4.14, "asymmetry": 0.0}, "Ag2": {"Vzz_1e21_V_per_m2": 6.08, "asymmetry": 0.79}}}, "structure": {"cell": {"a": 7.21, "c": 5.452}, "sites": [["Eu", "2a", 0, 0, 0], ["Mg", "2c", 0, 0.5, 0.25], ["Ag", "2d", 0, 0.5, 0.75], ["Ag", "8g", 0.3059, 0.3059, 0]], "relaxed_in": "r²SCAN", "starting_structure": "a calculated one, made by putting other elements into a structure from the Materials Project or the Crystallography Open Database and relaxing it with the learned potential PET-OMat"}, "ground_state": {"method": "r²SCAN", "program": "dft", "energy_above_hull_meV_per_atom": 0, "magnetic_order": "ferromagnetic", "kind_of_order_is_decided_in_this_method": false}, "notes_on_the_results": {"notes": ["At Eu, Ag1 and Ag2, a coarser mesh of k-points may change the gradient by up to a quarter, or by 0.04 × 10²¹ V/m² where it is small.", "The remaining notes are on the crystal's structure and ground state.", "The magnetic order is undecided, since the lowest states are too close to rank with confidence."]}, "run_times": {"this_property": ["r²SCAN single point with electric field gradients, 2 runs (7 atoms, spin-polarised): 60 s (1,372 k-points) and 1.9 min (2,916 k-points) on 16 vCPUs (Intel Xeon)."]}}